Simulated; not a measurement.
{"formula": "Bi2FeGaO6", "space_group": "P1", "property": "altermagnetism and spin splitting", "method": {"name": "r²SCAN+U (U = 2.5 eV on Fe)", "program": "dft", "known_error": "Its classing of a given order agreed with a second analysis for all 137 antiferromagnets in our tests, so it is as sure as the calculated order and structure."}, "notes": ["The values leave out spin–orbit coupling.", "The remaining notes are on the crystal's structure and ground state.", "In our tests on oxides, the gap in r²SCAN with a U missed measured ones by 0.5 eV on average, and was about as often too wide as too narrow.", "With spin–orbit coupling a gap in r²SCAN+U is usually too narrow, so it needn't be nearer the real one than the gap without.", "r²SCAN+U can choose the wrong magnetic order, or give one to a crystal that really has none."], "structure": {"cell": {"a": 3.812, "b": 5.996, "c": 6.049, "alpha": 75.39, "beta": 87.4, "gamma": 87.63}, "sites": [["Bi", "1a", 0, 0, 0], ["Bi", "1a", -0.0485, 0.5078, 0.5097], ["Fe", "1a", 0.5426, 0.5333, 0.0449], ["Ga", "1a", 0.5436, 0.0289, 0.5475], ["O", "1a", 0.0449, 0.0831, 0.6183], ["O", "1a", 0.0405, 0.6066, 0.1032], ["O", "1a", 0.5599, 0.3389, 0.3614], ["O", "1a", 0.5432, 0.8669, 0.8722], ["O", "1a", 0.5854, 0.8196, 0.3733], ["O", "1a", 0.592, 0.3549, 0.8374]], "relaxed_in": "r²SCAN+U (U = 2.5 eV on Fe)", "starting_structure": "a calculated one from the Materials Project"}, "values": {"is_altermagnet": false, "largest_spin_moment_within_a_sphere_μB": 3.77}, "ground_state": {"method": "r²SCAN+U", "program": "dft", "energy_above_hull_meV_per_atom": 20, "magnetic_order": "antiferromagnetic"}, "notes_on_the_results": {"notes": ["In the calculated order, spins are opposed in all of the Fe–Fe pairs at 3.81 Å. The real crystal's pattern can be another.", "It isn't an altermagnet, since a translation takes one spin's atoms to the other's, which makes the two spins' bands the same at every k-point. None of the orders that were searched is one."]}}